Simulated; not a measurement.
{"formula": "ScPSe3S", "space_group": "P-1", "property": "point defect", "of": {"defect": "S vacancy"}, "method": {"name": "r²SCAN+rVV10 supercell at one k-point, searched from several starting structures in PBEsol, corrected for its size, and set against HSE06's band edges", "program": "VASP 6.6.1, with our DFT code for the band edges and the permittivity, and pydefect 0.10.1 for the correction", "known_error": "Seven anion vacancies' levels were 0.6 eV from measured ones on average; formation energies were 0.5 eV off for Schottky and Frenkel pairs, nearly all in halides, and a like calculation of neutral oxygen vacancies was 0.8 eV off."}, "notes": ["The remaining notes are on the crystal's structure and ground state.", "The gap in r²SCAN+rVV10 is typically 20 to 30% too narrow, by our tests."], "values": {"host_band_gap_eV": 2.0, "stable_charges": [2, 1, 0], "further_charges_may_be_stable": true, "transition_levels": [{"charges": "+2/+1", "above_valence_band_eV": 0.19, "below_conduction_band_eV": 1.81}, {"charges": "+1/0", "above_valence_band_eV": 0.41, "below_conduction_band_eV": 1.6}], "formation_energy_with_fermi_level_at_valence_band_top_eV": {"+2": 0.49, "+1": 0.68, "0": 1.08}, "formation_energy_with_fermi_level_in_mid_gap_eV": 1.08, "growth_for_these_energies": {"favours_the_defect": "most", "chemical_potentials_from_elements_at_0_K_eV": {"S": -0.37}, "in_equilibrium_with": ["solid ScPSe₄ (structure by analogy)", "solid P₂Se₇ (structure by analogy)", "solid P₂Se₃ (structure by analogy)", "solid Sc₂S₃ from the Materials Project"]}, "unpaired_electrons": {"+2": 0, "+1": 1, "0": 0}, "capture_of_a_carrier": {"charge_before": 1, "captures": "electron", "zero_phonon_line_eV": 1.6, "relaxation_energy_eV": 0.53, "mean_phonon_energy_meV": 32, "huang_rhys_factor": 16.8, "classical_barrier_to_nonradiative_capture_eV": 0.53, "emission_peak_if_radiative_eV": 1.06, "emission_width_at_300_K_eV": 0.42}}, "structure": {"cell": {"a": 6.499, "b": 6.728, "c": 6.955, "alpha": 84.63, "beta": 89.45, "gamma": 78.54}, "sites": [["Sc", "2i", 0.2114, 0.1869, 0.0653], ["P", "2i", 0.3133, 0.7764, 0.8094], ["Se", "2i", 0.0642, 0.0531, 0.7401], ["Se", "2i", 0.119, 0.5439, 0.787], ["Se", "2i", 0.4127, 0.2636, 0.374], ["S", "2i", 0.4138, 0.7886, 0.0874]], "relaxed_in": "r²SCAN+rVV10", "starting_structure": "a calculated one from the Open Quantum Materials Database"}, "ground_state": {"method": "r²SCAN+rVV10", "program": "our DFT code", "energy_above_hull_meV_per_atom": 5, "magnetic_order": "none"}, "notes_on_the_results": {"notes": ["Charges from +2 to 0 were calculated, in a supercell of 48 atoms whose images lie 10.5 Å apart. There, at one mean-value k-point, away from Γ, VASP relaxed a range of defect structures with PBEsol, and then, with r²SCAN+rVV10, the best at each charge that the defect held. A relaxation stops, often at its first step in the second functional, once it is predicted to gain under 4 meV more in the first or 8 meV in the second, and that gain is counted. One that runs out of steps may have up to 50 meV left. The size correction (after Kumagai and Oba) uses a static permittivity of 5.7 to 13.4 by axis.", "Aligned by the mean electrostatic potential, HSE06's valence-band top lies 0.27 eV below r²SCAN+rVV10's, and its conduction-band bottom 0.31 eV above r²SCAN+rVV10's, whose gap is 1.42 eV with the supercell's settings. Unless it is said below, a deep level stays put while those edges move, so its depth changes by that edge's shift.", "At a charge of +2, its nearest P (at first 2.06 Å away) moves about 0.55 Å outwards. At a charge of +1, with one unpaired electron and 76% of the atoms' spin on one P and three Se, its nearest P (at first 2.06 Å away) moves about 0.05 Å inwards. At a charge of 0, its nearest P (at first 2.06 Å away) moves about 0.35 Å inwards.", "These energies put the crystal 5 meV per atom above its competing phases of other formulas, which is within the functional's error, so it is taken as level with them, which narrows the chemical potentials' range or fixes them.", "At a charge of +1 the defect can capture an electron from the conduction-band bottom, which frees 1.60 eV. The atoms then move, and give 0.53 eV to phonons, so the emission peaks at 1.06 eV. Of that relaxation, 0.08 eV is the correction for the cell's size, mostly for the ions' polarisation beyond it. The motion and its forces are only those within the cell. By the forces that set off that motion, the phonons' mean energy is 32 meV, and so the Huang–Rhys factor is 17. That makes the band 0.31 eV wide at half its height in the cold, and 0.42 eV at 300 K. The two states' parabolas cross 0.53 eV up, which is the classical barrier to capture without light. Any error in HSE06's gap passes into these energies. Stiff modes rule the phonons' mean energy, so the Huang–Rhys factor is a lower bound. In our tests in GaN, this method's emission peaks were 0.15 to 0.9 eV too low.", "No run was made at a negative charge, since the search stops where PBEsol shows no level of the defect's own for more electrons, so such a state isn't ruled out. That near the valence-band top, and at so high a charge, (+2/+1) may not lie in the gap at all, given the error of the correction for the cell's size. Its structures include those of a second search, for the crystal's doping limits, which chooses its own starting structures and charges. That search found the best at a charge of +1. Each of those new best structures, as PBEsol had it, was also relaxed at the charges beside its own, which gave no clearly lower state in which the defect holds its charge. Such a structure was kept in place of the first search's only if r²SCAN+rVV10 put it over 0.05 eV lower, both with and without the size correction and the band edges' moves.", "The level (+2/+1) lies inside r²SCAN's own valence band, and would leave the gap if it moved with that edge to HSE06's. By this method, the last hole at a charge of +2 is bound hardly more deeply, if at all, than one that traps itself in the perfect crystal, which gains 0.16 eV with its self-interaction avoided. So it may belong or pass to the host, and that charge may not be stable. The charge +1 is stable by only 0.11 eV, which is within this method's error, so it may not be stable at all."]}, "run_times": {"this_property": ["Our DFT code, r²SCAN single point (12 atoms, 36 k-points): 13 s on 4 vCPUs (AMD EPYC).", "Our DFT code, r²SCAN single point (12 atoms, 144 k-points): 13 s on 16 vCPUs (AMD EPYC).", "Our DFT code, r²SCAN single point with band energies (12 atoms, 36 k-points, bands at 101 k-points): 11 s on 16 vCPUs (AMD EPYC).", "Our DFT code, r²SCAN single point with band energies (12 atoms, 36 k-points, bands at 22 k-points): 18 s on 4 vCPUs (AMD EPYC).", "Our DFT code, HSE06 single point with band energies (12 atoms, 60 k-points, bands at 2 k-points): 2.8 min on 32 vCPUs (Intel Xeon).", "Our DFT code, r²SCAN single point with band energies (12 atoms, 72 k-points, bands at 4 k-points): 15 s on 4 vCPUs (AMD EPYC).", "Our DFT code, r²SCAN DFPT Γ-point phonons, permittivity and Born charges with their ground state (12 atoms, 60 k-points, further k-points of its own for the field's response): 69 s on 16 vCPUs (AMD EPYC).", "pydefect, finite-size charge corrections, 12 runs: 2 to 3 s each on 4 vCPUs, summing to 26 s.", "A calculation may also rest on runs that weren't added for it.", "Its runs, timed or not, include those on the perfect crystal, and any on an element, but not those behind its hull of competing phases."]}}